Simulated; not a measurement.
{"formula": "HgIn2S4", "space_group": "Fd-3m", "property": "Seebeck coefficient against doping and temperature", "of": {"carriers": "electrons"}, "method": {"name": "Boltzmann equation at a constant relaxation time, on HSE06's bands with spin–orbit coupling, as our own script fitted them to its levels and r²SCAN's", "program": "The DFT code and BoltzTraP2 26.3.1", "known_error": "In our tests on 16 doped crystals with gaps under 1 eV in r²SCAN, it missed 66 measured coefficients by 20 μV/K in the median, and nine in ten by under 70."}, "notes": ["BoltzTraP2 interpolated the bands from 131 k-points that symmetry leaves distinct, and misses further points near the edges by about 3 meV.", "Each mass is that of one parabolic band with as many electrons and the same conductivity or Seebeck coefficient.", "While one sign of carrier conducts, the coefficient depends on how the relaxation time changes with energy, and not on its length. The second set of values has scattering in proportion to the density of states, which in doped crystals missed measurements by more, nearly always falling short, and sometimes had the wrong sign.", "The highest power factor is sought among the dopings of 10¹⁷ to 10²¹ per cm³ that give the coefficient the carriers' own sign, and leave the Fermi level within 0.5 eV of the gap.", "Doping only moves the Fermi level in the static crystal's bands, which is crude at 10²¹ per cm³. Phonon drag and polarons are left out, and whether the crystal can be so doped or so heated isn't calculated."], "caution": "Some of these results are doubtful; see the notes after them.", "structure": {"origin_choice": 2, "cell": {"a": 10.943}, "sites": [["Hg", "8a", 0.125, 0.125, 0.125], ["In", "16d", 0.5, 0.5, 0.5], ["S", "32e", 0.2601, 0.2601, 0.2601]], "relaxed_in": "r²SCAN", "starting_structure": "a measured one from the Crystallography Open Database"}, "values": {"net_doping_per_cm3": [1e+18, 1e+19, 1e+20, 1e+21], "seebeck_coefficient_microvolt_per_K": {"300 K": [-211, -69, null, null], "600 K": [-299, -127, null, null], "900 K": [-354, -172, null, null]}, "seebeck_coefficient_with_scattering_by_density_of_states_microvolt_per_K": {"300 K": [-164, -38, null, null], "600 K": [-244, -80, null, null], "900 K": [-295, -116, null, null]}, "conductivity_over_relaxation_time_1e18_per_ohm_m_s": {"300 K": [0.25, 2.3, null, null], "600 K": [0.24, 2.2, null, null], "900 K": [0.22, 2.1, null, null]}, "undoped_seebeck_coefficient_microvolt_per_K": {"900 K": -628}, "undoped_seebeck_coefficient_with_scattering_by_density_of_states_microvolt_per_K": {"900 K": -684}, "undoped_conductivity_over_relaxation_time_1e18_per_ohm_m_s": {"900 K": 0.0025}, "undoped_carriers_of_each_sign_per_cm3": {"900 K": 1.1e+16}, "fermi_level_above_the_conduction_band_bottom_eV": {"300 K": [0.01, 0.15, null, null], "600 K": [-0.04, 0.13, null, null], "900 K": [-0.12, 0.1, null, null]}, "conductivity_mass_in_electron_masses": {"300 K": [0.11, 0.12, null, null], "600 K": [0.12, 0.13, null, null], "900 K": [0.13, 0.14, null, null]}, "seebeck_mass_in_electron_masses": {"300 K": [0.11, 0.11, null, null], "600 K": [0.11, 0.11, null, null], "900 K": [0.11, 0.12, null, null]}, "highest_power_factor_over_relaxation_time_1e10_W_per_m_K2_s": {"300 K": 1.3, "600 K": 3.5, "900 K": 6.3}, "doping_at_that_power_factor_per_cm3": {"300 K": 3e+18, "600 K": 9e+18, "900 K": 2e+19}, "seebeck_coefficient_at_that_power_factor_microvolt_per_K": {"300 K": -134, "600 K": -136, "900 K": -134}, "gap_of_these_bands_eV": 1.42}, "ground_state": {"method": "r²SCAN", "program": "dft", "energy_above_hull_meV_per_atom": 0, "magnetic_order": "none"}, "notes_on_the_results": {"notes": ["The bands are r²SCAN's, corrected by a fit to HSE06's own levels at 33 k-points. Near the edges the fit misses a point that is left out of it by about 4 meV, on average.", "The bands have a gap of 1.42 eV, against a gap of 0.93 eV in r²SCAN with spin–orbit coupling.", "Within 0.3 eV of their bottom, the conduction bands have minima at Γ (one valley).", "The undoped values hang on the gap, and the coefficient above all on the assumption that electrons and holes have the same relaxation time. At 900 K they hold only for a perfect crystal, since a real one's defects can outnumber so few carriers. At 900 K the coefficient can be tens of μV/K off, since the sums count no state over 18 kT from the Fermi level. At 300 and 600 K the gap is too wide for the sums to give them.", "A null Seebeck coefficient at one doping is where the Fermi level would lie over 0.5 eV beyond the gap, which wasn't calculated.", "The remaining notes are on the crystal's structure and ground state.", "Learned potentials relaxed some other structures of this formula and put them higher, and DFT didn't calculate them, so one may still be lower.", "Without spin–orbit coupling, a narrow gap in r²SCAN of a compound of Sb, Te, Hg or Tl can be too wide as well as too narrow."]}, "run_times": {"this_property": ["r²SCAN+SOC single point with band energies, 7 runs (14 atoms, 4×4×4 k-mesh): from 7 s (bands at 3 k-points) to 1.9 min (bands at 74 k-points) on 16 vCPUs, summing to 3.2 min.", "Gaussian-process model of a hybrid's correction to the bands, 3 runs: 1 to 2 s each on 4 vCPUs (AMD EPYC), summing to 4 s.", "HSE06+SOC single point with band energies, 3 runs (14 atoms, 16 k-points, light settings): from 52 s (bands at 9 k-points) to 1.7 min (bands at 12 k-points) on 32 vCPUs, summing to 3.5 min.", "BoltzTraP2, band interpolation and Boltzmann transport (14 atoms, 13 bands, 131 irreducible k-points): 5 s on 4 vCPUs (AMD EPYC).", "BoltzTraP2, band interpolation and search for valleys (14 atoms, 13 bands, 131 irreducible k-points): 6 s on 4 vCPUs (AMD EPYC).", "Together these used 2.7 vCPU-hours."]}}